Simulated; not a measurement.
{"formula": "Mg2Rh4Si3", "space_group": "Cmce", "property": "orbital make-up of the electronic states", "method": {"name": "r²SCAN, with Löwdin's projections of the states", "program": "our DFT code", "known_error": "In our tests on 61 crystals, our DFT code and VASP agreed within 0.05 eV on a centre and 1 point on a share nine times in ten, but another choice of orbitals often changes a share by 10 to 60% of itself, and typically moves a centre by 0.1 eV, or by 0.3 for an early metal's d and 0.7 for a metal's p."}, "notes": ["Our DFT code projects the states on free atoms' orbitals, made orthogonal by Löwdin's method, and our own script averages over energy, so counts and shares are approximate.", "A shell's centre is the mean energy of the middle 80% of its filled states, over all its element's atoms, and its marks are the means around their 10% and 90% points. Its count includes its share of the bonds, so a formally empty shell has one too.", "Energies are from the Fermi level, and states are counted down to −12 eV, or −17 for Si 3p. A shell may have gaps between its marks, so its centre is a mean and needn't be a level. Weight in a distant band can pull a mark far out, and the centre too.", "Densities of states are of both spins, and are converged to about 5%, except beside narrow peaks and in dips. Those at the Fermi level are averaged over about 0.1 eV, so beside a steep edge they take in its tail.", "The rest of the states lies in shells that aren't named, such as most elements' outer s, or in no orbital, as between the atoms. Most metals' empty p shells aren't projected on, so their neighbours' counts and shares take in part of that weight."], "values": {"filled_shells": {"Rh 4d": {"electrons_per_atom": 8.6, "centre_eV": -3.03, "lower_mark_eV": -5.4, "upper_mark_eV": -1.2}, "Si 3p": {"electrons_per_atom": 2.9, "centre_eV": -4.38, "lower_mark_eV": -7.0, "upper_mark_eV": -1.1}}, "states_at_the_fermi_level_per_eV_per_atom": 0.4, "mean_states_per_eV_per_atom_in_ranges_from_the_fermi_level": {"−1.5 to 0 eV": 0.57, "−0.3 to 0 eV": 0.37, "0 to 0.3 eV": 0.36, "0 to 1.5 eV": 0.29}, "shares_at_the_fermi_level_percent": {"Rh 4d": 49, "Si 3p": 27, "the rest": 23}, "states_at_the_fermi_level_per_eV_per_atom_of_its_element": {"Rh 4d": 0.44, "Si 3p": 0.33}}, "structure": {"cell": {"a": 5.505, "b": 13.565, "c": 7.048}, "sites": [["Mg", "8f", 0, 0.1057, 0.4231], ["Rh", "8e", 0.25, 0.4445, 0.25], ["Rh", "8f", 0, 0.1805, 0.0311], ["Si", "4a", 0, 0, 0], ["Si", "8e", 0.25, 0.2731, 0.25]], "relaxed_in": "r²SCAN", "starting_structure": "a calculated one from the Alexandria database"}, "ground_state": {"method": "r²SCAN", "program": "our DFT code", "energy_above_hull_meV_per_atom": 42, "magnetic_order": "none"}, "notes_on_the_results": {"notes": ["Within 1.5 eV of the Fermi level the density of states, per eV and atom and averaged over about 0.1 eV, is highest (0.95) at −1.35 eV. Within 1.5 eV of the Fermi level it is lowest (0.19) at +0.75 eV."]}, "run_times": {"this_property": ["Our DFT code, r²SCAN single point with density of states (18 atoms, 245 k-points, 1,690-point k-mesh for the density of states): 43 s on 16 vCPUs (AMD EPYC)."]}}